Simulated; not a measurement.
{"formula": "YPd2Sb", "space_group": "Fm-3m", "property": "surface energy and work function", "of": {"face": "(1 0 0)", "terminations": ["2 Pd, with YSb at 1.69 Å beneath it as cut", "YSb, with 2 Pd at 1.69 Å beneath it as cut"]}, "method": {"name": "r²SCAN on a slab", "program": "dft", "known_error": "In our r²SCAN tests, work functions were 0.2 eV too low on average and up to 0.7 (37 faces of 16 crystals), and five elements' mean surface energies within 21% of measurement; compounds' are untested."}, "notes": ["The surface stress is rough: in our test on one face of a metal, it went from 0.8 to 1.9 N/m with the mesh and the thickness.", "The cut breaks 17.4 Pd–Sb (2.93 Å), 17.4 Y–Pd (2.93 Å) and 8.7 Y–Sb (3.39 Å) bonds per nm², besides 8.7 Pd–Pd (3.39 Å) contacts, for the two new faces together.", "The slab's two sides differ, so its energy and stress are their means, and any pair of numbers is in the order of the terminations.", "The slab is bare and stoichiometric. A learned potential (PET-OMat) chose its cut and starting positions, from which r²SCAN relaxed it, with its middle held. A reconstruction may have been missed, and no other thickness was tried.", "The values leave out spin–orbit coupling."], "caution": "Some of these results are doubtful; see the notes after them.", "structure": {"cell": {"a": 6.773}, "sites": [["Y", "4a", 0, 0, 0], ["Pd", "8c", 0.25, 0.25, 0.25], ["Sb", "4b", 0.5, 0.5, 0.5]], "relaxed_in": "r²SCAN", "starting_structure": "a calculated one from the Materials Cloud three-dimensional crystals database, as copied in the data set Massive Atomic Diversity", "slab": {"atoms": 20, "thickness_A": 16.9, "surface_cell": {"a": 4.79, "b": 4.79, "gamma": 90.0}}}, "values": {"mean_surface_energy_J_per_m2": 1.05, "work_function_eV": [4.19, 2.82], "mean_tensile_surface_stress_averaged_over_directions_N_per_m": 0.7, "outer_atoms_move_out_from_slab_middle_A": [{"Pd": -0.33}, {"Y": -0.04, "Sb": -0.03}]}, "ground_state": {"method": "r²SCAN", "program": "dft", "energy_above_hull_meV_per_atom": 120, "magnetic_order": "none"}, "notes_on_the_results": {"notes": ["Relaxed in a learned potential, the crystal itself gains a little by distorting, which may have lowered this surface energy by up to 0.06 J/m².", "Another cut of this face gives 1.02 J/m²."]}, "run_times": {"this_property": ["The learned potential PET-OMat, first guess at the structure, which DFT may not use (4 atoms): 12 s on 4 vCPUs (Intel Xeon).", "The learned potential PET-OMat, screening and relaxations of candidate slabs, 3 runs (at most 112 atoms): from 56 s (1 face) to 1.7 min (8 faces) on 16 vCPUs, summing to 3.8 min.", "r²SCAN relaxation in a fixed cell, 5 runs (cell with vacuum): from 19 s (16 atoms, 64 k-points, 6 steps) to 61 s (40 atoms, 32 k-points, 5 steps) on 16 vCPUs (AMD EPYC), summing to 3.1 min.", "r²SCAN single point, 7 runs: from 16 s (16 atoms, 144 k-points, cell with vacuum) to 64 s (40 atoms, 72 k-points, cell with vacuum) on 16 vCPUs (AMD EPYC), summing to 3.9 min.", "r²SCAN single point, 3 runs (4 atoms): from 28 s (2,448 k-points) to 54 s (2,688 k-points) on 4 vCPUs (AMD EPYC), summing to 1.9 min.", "Together these used 3.0 vCPU-hours.", "These runs were for 5 cuts of its faces together."]}}